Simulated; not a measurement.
{"material": "amorphous ZrSiO₄", "defect": "Ta in place of Zr", "method": "These results are calculated by density functional theory, in the hybrid HSE06 unless a key names another functional. The film is modelled by 6 periodic cells, with no surface, which were chosen from 8 for a low energy, a wide gap and few dangling bonds. First the learned potential PET-MAD-S 1.6 quenched them from the melt at about 70 K/ps, with springs to keep hot anions from pairing. r²SCAN then aged each by keeping whichever of over 100 local disturbances lowered it, and r²SCAN+rVV10 relaxed it to zero stress. Plain r²SCAN then relaxed its atoms once more. Each site is a random Zr atom of a cell. The film only relaxes about the defect, and isn't melted or annealed with it, so an impurity that was there during growth may be bonded otherwise. Our plane-wave PAW DFT code relaxed each charge at fixed volume and spin, first in r²SCAN (500 eV) from distorted starts and from the neighbouring charges' structures, and then in HSE06 (450 eV) from the best of those, at Γ. Spin–orbit coupling and zero-point motion are left out. Charged cells have Kumagai and Oba's correction, and vertical levels that of Gake et al., both in our own code, with the film's dielectric constants from perturbation theory in r²SCAN, at Γ in one to three of its cells.", "known_error": "In our tests, mostly on vacancies, H and main-group guests in oxides and nitrides, a site's thermodynamic level in HSE06 moved by 0.05 eV in VASP at the same structures (root mean square), by 0.2 in a cell four times as large, and by 0.2 with 60% more starts, which moved a mean of six sites by 0.1. Most hardly moved, and a few by 1 eV or more. Those starts moved HSE06's vertical levels by 0.4 eV, and formation energies in both HSE06 and r²SCAN by 0.2, apart from two sites in Si₃N₄. Where we compared them, HSE06's gaps of such cells lay from about 1.5 eV under measured ones (SiO₂ and AlN) to about 1 over (Nb₂O₅), so whether a level near an edge is in a real film's gap isn't settled.", "check_against_measurements": "In HSE06, eleven vertical levels in amorphous oxides were 0.9 eV from measured absorption, photoemission and detrapping energies (root mean square), which misses our bar of 0.6, though an absorption also has the attraction that these leave out. The error in a change was 1.2 eV, against 2.1 for predicting none. HSE06's thermodynamic levels in two silicate glasses failed against redox potentials in melts: under 80% of pairs were in order, and changes were worse than predicting none. A melt compensates each charge and these cells don't, and the errors follow the defect's charge, by about 1 eV for each unit.", "definitions": "A level is the Fermi level at which two relaxed charges are equal in energy, whatever barrier lies between them. A vertical level keeps the atoms of its first charge, and has no attraction between electron and hole. Each method's edges are its own highest filled and lowest empty levels of the same cell with nothing added. They can be tail states, and they and the film's own traps can lie on the miscoordinated atoms that a fast quench leaves. U is the level at which a charge gains an electron less that at which it loses one. It is given only at sites where every carrier is on or beside the defect, and the spin on the Ta changes in both steps with no bond between anions made or broken, so its mean needn't be the difference of the mean levels. A carrier counts as spread if under about half of it lies in a sphere of 15 atoms' volume. So small a cell can't hold a shallow, hydrogen-like state. A state with no unpaired electron is spin-restricted. Each method has its own state of each charge, which is the lowest that it found, except that one with a spread carrier has to be 0.7 eV lower to count, and one with a carrier trapped elsewhere 0.5 eV. Charges that weren't tried can be lower, as the film itself can trap further carriers. A bond is any contact within 0.45 Å of the covalent radii's sum that no third atom bridges at over 80°. Formation energies have the Fermi level at the method's own valence edge, and exchange atoms with bcc Ta and ω-Zr. They leave out what the glass itself gained, where undoing the defect shows a gain. If the Ta held all the change, its formal valence would be the charge plus 4. An atom's spin or share is that in its Voronoi cell.", "charges_tried": ["+1", "0", "−1"], "site": "1 of 6", "place_angstrom": [5.95, 7.39, 5.97], "bonds_of_the_Zr_that_was_there_in_r2scan": "O at 1.93, O at 2.02, O at 2.13, O at 2.14, O at 2.36, O at 2.37, O at 2.64 Å", "the_host_cells_atoms_by_number_of_bonds_in_r2scan": {"O": {"2": 33, "3": 36, "4": 3}, "Si": {"4": 18}, "Zr": {"5": 2, "6": 8, "7": 8}}, "structure_before_relaxing_made_from_the_r2scan_host": {"lattice_angstrom": [[11.084, 0.265, -0.068], [0.266, 10.973, -0.042], [-0.077, -0.032, 11.637]], "positions_angstrom": {"O1": [9.82, 7.13, 3.69], "O2": [6.81, 10.39, -0.11], "O3": [0.65, 6.3, 7.88], "O4": [3.04, 5.74, 3.39], "O5": [5.1, 5.88, 1.93], "O6": [3.77, 9.4, 2.96], "O7": [9.84, 10.8, 1.28], "O8": [6.15, 8.23, 4.03], "O9": [10.54, 1.87, 10.4], "O10": [9.14, 4.56, 3.2], "O11": [3.61, 0.54, 6.44], "O12": [2.41, 5.33, 5.92], "O13": [9.44, 2.36, 5.81], "O14": [3.63, 9.75, 8.67], "O15": [0.62, 1.64, 1.38], "O16": [1.26, 1.11, 7.42], "O17": [5.19, 9.36, 6.3], "O18": [3.4, 1.99, 8.78], "O19": [8.19, 1.02, 10.53], "O20": [6.31, 7.93, 1.06], "O21": [9.7, 0.48, 8.25], "O22": [0.41, 2.14, 4.1], "O23": [9.75, 4.09, 0.67], "O24": [5.47, 8.5, 10.26], "O25": [9.22, 1.44, 3.34], "O26": [6.6, 11.03, 8.93], "O27": [5.15, 2.72, 3.49], "O28": [2.81, 7.47, 1.52], "O29": [5.91, 5.91, 10.99], "O30": [4.7, 3.52, 0.77], "O31": [2.58, 11.62, 3.25], "O32": [2.23, 10.15, 1.15], "O33": [3.21, 5.61, 11.14], "O34": [-0.2, 10.83, 5.17], "O35": [10.44, 7.26, 10.0], "O36": [5.66, 1.77, 10.92], "O37": [8.77, 8.61, 8.5], "O38": [7.02, 0.33, 2.56], "O39": [8.23, 7.01, 6.43], "O40": [6.8, 1.05, 5.56], "O41": [7.72, 5.67, 1.35], "O42": [0.64, 8.27, 0.5], "O43": [2.64, 7.86, 10.18], "O44": [11.5, 5.07, 9.98], "O45": [0.98, 8.96, 3.02], "O46": [5.12, 11.03, 4.19], "O47": [3.79, 7.74, 5.06], "O48": [10.28, 8.83, 6.35], "O49": [7.5, 3.05, 1.66], "O50": [4.28, 0.6, 1.42], "O51": [0.59, 4.91, 3.74], "O52": [8.47, 2.7, 8.61], "O53": [1.67, 10.47, 10.31], "O54": [1.19, 5.09, 0.95], "O55": [7.66, 9.38, 6.22], "O56": [7.71, 4.5, 6.45], "O57": [4.53, 4.56, 9.02], "O58": [5.95, 7.52, 7.99], "O59": [5.62, 3.04, 6.74], "O60": [8.12, 8.2, 10.94], "O61": [3.11, 2.89, 6.31], "O62": [2.38, 3.17, 2.58], "O63": [5.27, 5.6, 5.72], "O64": [3.52, 6.6, 7.83], "O65": [8.94, 9.84, 3.62], "O66": [9.41, 5.48, 8.22], "O67": [10.05, 5.34, 5.6], "O68": [1.21, 8.91, 8.28], "O69": [1.12, 7.1, 4.92], "O70": [1.86, 9.39, 5.95], "O71": [2.33, 3.05, 11.3], "O72": [10.15, 9.88, 10.37], "Si73": [9.38, 8.56, 10.0], "Si74": [1.81, 5.68, 4.46], "Si75": [3.42, 10.78, 2.12], "Si76": [9.24, 1.53, 9.41], "Si77": [8.89, 5.51, 6.68], "Si78": [2.78, 1.64, 7.34], "Si79": [8.79, 8.51, 6.91], "Si80": [10.12, 5.56, 3.99], "Si81": [6.32, 6.26, 0.89], "Si82": [6.64, 0.58, 10.47], "Si83": [10.74, 6.03, 8.91], "Si84": [1.71, 8.65, 1.64], "Si85": [10.19, 1.62, 4.61], "Si86": [8.52, 4.29, 1.71], "Si87": [2.29, 9.29, 9.44], "Si88": [1.38, 1.95, 2.82], "Si89": [8.92, 11.12, 2.53], "Si90": [6.65, 8.75, 11.36], "Zr91": [0.4, 3.31, -0.05], "Zr92": [6.93, 10.21, 4.43], "Zr93": [1.34, 6.52, 11.27], "Zr94": [3.6, 9.84, 5.12], "Zr95": [5.77, 2.05, 1.76], "Zr96": [4.45, 6.58, 9.76], "Zr97": [10.69, 8.82, 4.27], "Zr98": [4.88, 1.88, 5.24], "Zr99": [4.35, 7.42, 3.09], "Zr100": [1.96, 7.36, 6.81], "Zr101": [3.2, 4.63, 1.51], "Zr102": [4.08, 3.05, 10.37], "Zr103": [0.37, 10.51, 7.14], "Zr104": [11.0, 0.06, 11.61], "Zr105": [4.13, 4.61, 6.97], "Zr106": [7.69, 2.56, 6.78], "Zr107": [5.52, 9.49, 8.31], "Ta108": [5.95, 7.39, 5.97]}}, "gap_in_hse06_ev": 5.65, "gap_in_r2scan_ev": 4.43, "levels": [{"charges": "+1/0", "above_valence_edge_in_hse06_ev": 4.57, "below_conduction_edge_in_hse06_ev": 1.08, "above_valence_edge_in_r2scan_ev": 3.72}, {"charges": "0/−1", "above_valence_edge_in_hse06_ev": 4.83, "below_conduction_edge_in_hse06_ev": 0.82, "above_valence_edge_in_r2scan_ev": 3.91}], "vertical_levels": [{"from_charge": "+1", "to_charge": "0", "above_valence_edge_in_hse06_ev": 5.61, "below_conduction_edge_in_hse06_ev": 0.04}, {"from_charge": "0", "to_charge": "+1", "above_valence_edge_in_hse06_ev": 3.36, "below_conduction_edge_in_hse06_ev": 2.29}, {"from_charge": "−1", "to_charge": "0", "above_valence_edge_in_hse06_ev": 3.52, "below_conduction_edge_in_hse06_ev": 2.13}], "u_by_charge_in_hse06_ev": {"0": 0.26}, "gained_by_the_glass_itself_in_r2scan_ev": 0.02, "states_in_hse06": [{"charge": "+1", "unpaired_electrons": 0, "lowest_of_the_charges_tried_at_fermi_levels": "below 4.57 eV", "formation_energy_in_r2scan_ev": -0.75, "correction_included_in_hse06_ev": 0.14, "bonds_of_the_added_Ta": "O at 1.84, O at 1.89, O at 1.97, O at 2.01, O at 2.16, O at 2.42, O at 2.63 Å", "unpaired_electrons_tried_in_either_method": [0], "starts": {"HSE06": 2, "r²SCAN": 7}, "largest_force_ev_per_angstrom": 0.039, "relaxed_positions_of_atoms_that_moved_over_0.15_angstrom": {"O1": [9.93, 7.16, 3.59], "O8": [6.25, 8.25, 4.15], "O17": [4.99, 9.33, 6.39], "O39": [8.18, 7.11, 6.3], "O57": [4.39, 4.52, 9.05], "O58": [6.16, 7.64, 7.79], "O63": [5.37, 5.78, 5.79], "O64": [3.65, 6.68, 7.86], "O66": [9.4, 5.62, 8.14], "Zr96": [4.32, 6.5, 9.87], "Ta108": [5.82, 7.55, 5.94]}}, {"charge": "0", "unpaired_electrons": 1, "carriers": "on or beside the defect", "lowest_of_the_charges_tried_at_fermi_levels": "above 4.57 eV and below 4.83 eV", "formation_energy_in_r2scan_ev": 2.97, "bonds_of_the_added_Ta": "O at 1.85, O at 1.97, O at 2.10, O at 2.10, O at 2.21, O at 2.47, O at 2.63 Å", "atoms_with_most_spin": [{"atom": "Ta108", "spin": 0.69}], "other_minima": [{"uncorrected_energy_over_this_in_hse06_ev": 0.05, "unpaired_electrons": 1}], "unpaired_electrons_tried_in_either_method": [1], "starts": {"HSE06": 2, "r²SCAN": 9}, "largest_force_ev_per_angstrom": 0.04, "relaxed_positions_of_atoms_that_moved_over_0.15_angstrom": {"O58": [6.05, 7.6, 7.86]}}, {"charge": "−1", "unpaired_electrons": 0, "carriers": "on or beside the defect", "lowest_of_the_charges_tried_at_fermi_levels": "above 4.83 eV", "formation_energy_in_r2scan_ev": 6.88, "correction_included_in_hse06_ev": 0.1, "bonds_of_the_added_Ta": "O at 1.86, O at 2.01, O at 2.05, O at 2.11, O at 2.17, O at 2.40 Å", "other_minima": [{"uncorrected_energy_over_this_in_hse06_ev": 0.15, "unpaired_electrons": 0}, {"uncorrected_energy_over_this_in_hse06_ev": 0.23, "unpaired_electrons": 2, "carriers": "some trapped elsewhere in the film"}, {"uncorrected_energy_over_this_in_hse06_ev": 0.32, "unpaired_electrons": 2, "carriers": "some trapped elsewhere in the film"}], "unpaired_electrons_tried_in_either_method": [0, 2], "starts": {"HSE06": 5, "r²SCAN": 14}, "largest_force_ev_per_angstrom": 0.015, "relaxed_positions_of_atoms_that_moved_over_0.15_angstrom": {"O6": [3.72, 9.3, 3.17], "O8": [6.32, 8.19, 4.15], "O11": [3.72, 0.54, 6.59], "O17": [5.48, 9.39, 6.26], "O18": [3.32, 2.57, 8.48], "O26": [6.44, 11.08, 8.94], "O28": [2.61, 7.2, 1.43], "O30": [4.53, 3.53, 0.84], "O32": [2.36, 9.99, 1.2], "O33": [3.19, 5.42, 11.06], "O39": [8.1, 7.13, 6.44], "O47": [3.82, 7.79, 5.46], "O50": [4.34, 0.47, 1.55], "O55": [7.95, 9.69, 6.22], "O57": [4.78, 4.61, 9.07], "O58": [5.56, 7.46, 7.96], "O61": [3.11, 2.82, 6.0], "O63": [5.28, 5.5, 6.04], "O64": [3.27, 6.32, 8.02], "O66": [9.29, 5.57, 8.22], "O71": [2.19, 2.86, 11.02], "Si75": [3.47, 10.66, 2.24], "Si78": [2.77, 1.73, 7.21], "Zr94": [3.68, 9.84, 5.28], "Zr99": [4.55, 7.36, 3.38], "Zr101": [3.16, 4.79, 1.61], "Zr102": [3.99, 3.28, 10.45], "Zr105": [4.03, 4.44, 7.15], "Ta108": [5.77, 7.28, 5.86]}}]}